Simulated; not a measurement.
{"formula": "Fe5Co", "space_group": "P-1", "property": "plasma frequency and Fermi velocity", "method": {"name": "r²SCAN", "program": "The DFT code and BoltzTraP2 26.3.1", "known_error": "In our tests on 28 metals, its plasma frequencies missed the measured ones by 13% in the median and were mostly too high, most of all in the magnets Fe and FeSn, at 1.7 and 2.6 times the measured."}, "notes": ["BoltzTraP2 interpolated the bands from 12098 irreducible k-points. The sums over the Fermi surface are at 300 K, without spin–orbit coupling. The plasma frequency is Drude's, unscreened. All electrons are taken to have one mean free path λ, which isn't calculated. Correlations that make electrons heavier are left out.", "These are the figures of the magnetic order that is given, and can change much with that order.", "The remaining notes are on the crystal's structure and ground state.", "r²SCAN puts the magnetic metals Cr, Fe and Co too low in energy beside many of their compounds, so one that has been made can seem unstable, most of all where that element is among its competing phases.", "r²SCAN can give a metal moments that are too large, or that the real one lacks, and can choose the wrong order."], "caution": "The crystal's structure or ground state is in some doubt; see the notes after the results.", "values": {"plasma_frequency_eV": 6.17, "rms_fermi_velocity_1e5_m_per_s": 5.59, "resistivity_times_mean_free_path_1e-16_ohm_m2": 9.31, "lowest_plasma_frequency_eV": 5.97, "highest_plasma_frequency_eV": 6.36, "resistivity_times_mean_free_path_along_best_axis_1e-16_ohm_m2": 8.76, "resistivity_times_mean_free_path_along_worst_axis_1e-16_ohm_m2": 10.1, "spin_polarisation_of_current_percent": 57}, "structure": {"cell": {"a": 2.48, "b": 4.712, "c": 6.185, "alpha": 78.11, "beta": 82.28, "gamma": 79.74}, "sites": [["Fe", "1a", 0, 0, 0], ["Fe", "2i", 0.1727, 0.1679, 0.3312], ["Fe", "2i", 0.3393, 0.3335, 0.6679], ["Co", "1e", 0.5, 0.5, 0]], "relaxed_in": "r²SCAN", "starting_structure": "a calculated one from the Alexandria database"}, "ground_state": {"method": "r²SCAN", "program": "dft", "energy_above_hull_meV_per_atom": 21, "magnetic_order": "ferromagnetic"}, "notes_on_the_results": {"notes": ["The plasma frequency is 6.36 eV at 14° from a, 6.18 at 24° from the normal to the ac plane and 5.97 at 13° from [1−1−1], with a root mean square of 6.17.", "The resistivity times λ is 8.76 × 10⁻¹⁶ Ω m² at 25° from [110], 9.16 at 16° from [1−10] and 10.1 at 13° from the normal to the ab plane, with a harmonic mean of 9.31.", "The mean plasma frequency is 5.47 eV for the majority spin and 2.85 eV for the minority spin, which add in squares. In these sums the two spins have 0.13 and 0.41 states per eV and atom, with root-mean-square velocities of 10.2 and 2.95 × 10⁵ m/s. With one relaxation time, the current's spin polarisation is 57%, in favour of the majority spin.", "The remaining notes are on the crystal's structure and ground state.", "Another structure of this formula, one from Alexandria in space group Cmmm, lies 16 meV per atom below the crystal."]}, "run_times": {"this_property": ["r²SCAN single point with band energies, 36 runs (6 atoms, 1,320 k-points, spin-polarised): from 23 s (bands at 576 k-points) to 40 s (bands at 550 k-points) on 16 vCPUs (AMD EPYC), summing to 19 min.", "BoltzTraP2, band interpolation and Boltzmann transport, 2 runs (6 atoms): 27 s (13 bands, 562 irreducible k-points) and 45 s (14 bands, 1,458 irreducible k-points) on 4 vCPUs (AMD EPYC).", "BoltzTraP2, band interpolation and Boltzmann transport, 2 runs (6 atoms, 14 bands): 81 s (4,402 irreducible k-points) and 6.5 min (12,098 irreducible k-points) on 32 vCPUs (AMD EPYC).", "Together these used 9.2 vCPU-hours."]}}